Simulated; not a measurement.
{"formula": "Si5O(PO4)6", "space_group": "R-3", "property": "lattice thermal conductivity", "of": {"temperature_K": 600}, "method": {"name": "the phonons' Boltzmann equation with three-phonon, four-phonon and isotope scattering, and wave-like tunnelling between branches, on forces from r²SCAN", "program": "The DFT code, phono3py 4.13 and FourPhonon 1.3, with our own scripts for the force constants", "known_error": "In our test of r²SCAN near 300 K on 44 crystals that are bonded in three dimensions, it lay typically 13% above single crystals' measured values and 50% above polycrystals', and one in ten was off by a factor of 2."}, "notes": ["The crystal is taken as perfectly ordered, and any mixing of its elements on one kind of site, as in a solid solution, would usually lower the conductivity, and greatly if their masses differ widely.", "The conductivity is a mean over directions, for the perfect lattice as it is at 0 K, whether or not that survives to this temperature.", "The force constants were fitted to the forces in 48 randomly displaced supercells, with Born charges found by perturbation theory with r²SCAN.", "The strongest bonds set the cubic forces' share, which says little of a loosely held atom.", "The carriers' medians are weighted by the heat that each mode carries, and that of the free path needn't be the product of the other two. These medians follow whichever modes still carry the heat, so more scattering can raise them.", "Branches are counted from the lowest at each wavevector.", "The phonons' mesh has 225 wavevectors, and a listed mode's share of the heat is that of all its equivalent wavevectors together. The modes nearest Γ also stand for the longer waves that the mesh misses, so their shares, and those of the lowest frequencies, depend on the mesh. The four-phonon rates are sampled at random, so the lifetime and share of a mode that is scattered mostly that way can be far off.", "Tunnelling between branches is in the conductivity, and is left out of the shares of the heat and of the medians.", "The grains' walls are taken to scatter every phonon. The values by axis within one grain have the bulk crystal's tunnelling.", "An element's sites are numbered in the order in which the structure lists them.", "Wavevectors q are in the reciprocal axes of the conventional cell.", "The remaining notes are on the crystal's structure and ground state.", "The gap in r²SCAN is typically 20 to 30% too narrow, by our tests."], "structure": {"cell": {"a": 7.868, "c": 24.196}, "sites": [["Si", "3a", 0, 0, 0], ["Si", "6c", 0, 0, 0.1799], ["Si", "6c", 0, 0, 0.4342], ["P", "18f", 0.0191, 0.2856, 0.9075], ["O", "3b", 0, 0, 0.5], ["O", "18f", 0.0206, 0.8188, 0.4101], ["O", "18f", 0.0647, 0.2092, 0.9593], ["O", "18f", 0.0804, 0.8742, 0.7783], ["O", "18f", 0.0828, 0.87, 0.1374]], "relaxed_in": "r²SCAN", "starting_structure": "a calculated one from the Materials Project"}, "values": {"conductivity_W_per_m_K": 4.6, "conductivity_by_axis_W_per_m_K": {"a": 4.8, "b": 4.8, "c": 4.2}, "isotopically_pure_conductivity_W_per_m_K": 4.6, "conductivity_in_100_nm_grains_W_per_m_K": 3.5, "conductivity_by_axis_within_one_100_nm_grain_W_per_m_K": {"a": 3.7, "b": 3.7, "c": 3.0}, "frequency_below_which_heat_is_carried_in_100_nm_grains_cm-1": {"50%": 87, "90%": 397}, "percent_of_heat_by_the_lowest_three_branches_in_100_nm_grains": 59, "lattice_thermal_diffusivity_mm2_per_s": 1.6, "isochoric_heat_capacity_MJ_per_m3_K": 2.85, "heat_carriers": {"median_free_path_nm": 37, "median_speed_km_per_s": 4.6, "median_lifetime_ps": 6.5, "percent_of_heat_capacity_that_carries_half_the_heat": 0.32}, "frequency_below_which_heat_is_carried_cm-1": {"50%": 71, "90%": 327}, "percent_of_heat_by_frequency_cm-1": {"0 to 50": 22, "50 to 100": 45, "100 to 150": 9, "150 to 200": 5, "200 to 250": 4, "250 to 300": 3, "300 to 350": 3, "350 to 400": 2, "400 to 450": 1, "450 to 500": 2, "over 500": 4}, "percent_of_heat_by_branch": {"1": 17, "2": 36, "3": 19, "4": 1, "5": 1, "6": 1, "7 to 108": 25}, "modes_that_carry_the_most_heat": [{"branch": 2, "at": "q = (1/5, 0, 0)", "equivalent_wavevectors": 6, "frequency_cm-1": 54, "speed_km_per_s": 5.4, "lifetime_ps": 20, "percent_of_heat": 9.2}, {"branch": 2, "at": "q = (1/5, 0, 1/3)", "equivalent_wavevectors": 6, "frequency_cm-1": 56, "speed_km_per_s": 5.1, "lifetime_ps": 17, "percent_of_heat": 5.8}, {"branch": 2, "at": "q = (0, 1/5, 1/3)", "equivalent_wavevectors": 6, "frequency_cm-1": 57, "speed_km_per_s": 5.1, "lifetime_ps": 17, "percent_of_heat": 5.6}, {"branch": 3, "at": "q = (0, 0, 1/3)", "equivalent_wavevectors": 2, "frequency_cm-1": 40, "speed_km_per_s": 8.2, "lifetime_ps": 39, "percent_of_heat": 5.4}, {"branch": 1, "at": "q = (1/5, 0, 0)", "equivalent_wavevectors": 6, "frequency_cm-1": 46, "speed_km_per_s": 4.6, "lifetime_ps": 15, "percent_of_heat": 4.9}, {"branch": 3, "at": "q = (0, 1/5, 1/3)", "equivalent_wavevectors": 6, "frequency_cm-1": 83, "speed_km_per_s": 7.0, "lifetime_ps": 6.1, "percent_of_heat": 3.9}, {"branch": 1, "at": "q = (0, 0, 1/3)", "equivalent_wavevectors": 2, "frequency_cm-1": 22, "speed_km_per_s": 4.8, "lifetime_ps": 62, "percent_of_heat": 2.9}, {"branch": 2, "at": "q = (0, 0, 1/3)", "equivalent_wavevectors": 2, "frequency_cm-1": 22, "speed_km_per_s": 4.8, "lifetime_ps": 62, "percent_of_heat": 2.9}], "heat_capacity_weighted_anharmonic_linewidth_percent_of_frequency": 2.4, "cubic_forces_at_classical_thermal_displacements_percent_of_harmonic": 16, "four_phonon_percent_of_heat_carrying_phonons_scattering": 17, "tunnelling_percent_of_conductivity": 23}, "ground_state": {"method": "r²SCAN", "program": "dft", "energy_above_hull_meV_per_atom": 0, "magnetic_order": "none"}, "notes_on_the_results": {"notes": ["The conductivity would be 17% higher without four-phonon scattering, and unchanged in the relaxation-time approximation.", "Our own correction for the longest sound waves, which phono3py's mesh samples poorly, gives 11% of the conductivity.", "Tunnelling isn't calculated again for the mean values without four-phonon scattering, with one isotope of each element and in grains, but is held at 1.1 W/(m K).", "By the fitted force constants, the lowest optical mode at Γ is 109 cm⁻¹, with 80% of its kinetic energy on O (27% on O4 and 26% on O5) and 17% on P; and the lowest mode of the waves that double the cell, at q = (0, 0, 3/2), is 72 cm⁻¹, moving the atoms mostly perpendicular to c, with 58% of its kinetic energy on O (20% on O4 and 15% on O2), 27% on P and 15% on Si.", "A separate calculation of its harmonic spectrum, by frozen waves, found no imaginary mode at its own wavevectors."]}, "run_times": {"this_property": ["Drawing of randomly displaced supercells: 3 s on 4 vCPUs (Intel Xeon).", "r²SCAN single point, 52 runs: from 8 s (108 atoms, 2 k-points) to 50 s (180 atoms, 6 k-points) on 16 vCPUs (AMD EPYC), summing to 14 min.", "r²SCAN DFPT permittivity and Born charges with their ground state (36 atoms, 25 k-points, further k-points of its own for the field's response): 21 s on 16 vCPUs (AMD EPYC).", "phono3py and FourPhonon, phonon Boltzmann transport with three-phonon scattering and randomly sampled four-phonon processes, after a fit of force constants to given forces (36 atoms, 225 three-phonon q-points): 14 min on 16 vCPUs (AMD EPYC).", "Together these used 7.5 vCPU-hours."]}}